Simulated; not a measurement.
{"material": "amorphous Ti₀.₆Hf₀.₄O₂ on Si", "family": "amorphous insulators on silicon, germanium and other cubic channels", "design": {"channel": "Si", "host": "Ti", "guest": "Hf", "share": 0.4, "nitrogen": 0}, "what": "one cell of amorphous Ti₀.₆Hf₀.₄O₂", "formula": "Hf14Ti21O70", "method": "Quenched from the melt with the learned potential PET-MAD, which also gave the vibrations, and relaxed with its cell in r²SCAN (our DFT code). The gap with vibrations is from one snapshot, so its difference from the gap at rest is noisy. A gap is at Γ. It passes over one filled level for every 20 anions, and up to as many empty ones that are spread over fewer than ten atoms. The optical permittivity is from r²SCAN in VASP.", "check_against_measurements": {"summary": "This method failed its check, against internal photoemission from one group on 12 channels and photoemission from seven groups on silicon. Between channels, a change in the insulator's conduction edge over the channel's valence edge was 0.68 eV off (root mean square), where 0.5 was allowed and predicting no change gives 0.70. A change of insulator was 0.69 eV off for electrons, against 0.64, and 0.87 for holes, against 0.92. Without silica, both were about twice as far off as predicting no change. Against internal photoemission, the conduction edges of insulators other than silica lay 0.5 eV too low on silicon, on average, and 0.5 eV too high on germanium. Barriers for holes were 0.7 eV too high on average, and Al₂O₃'s and HfO₂'s on silicon 0.9 to 2.3 eV too high. Nine of the alloy channels weren't compared, SiGe among them. The channel's gap, which the barrier for electrons subtracts, is unchecked, as are the density, the permittivity and the bonds.", "properties": {}}, "caveats": ["By our own rule, a cell is partly crystallised if its cations' strongest Bragg peak is over half a perfect crystal's. Glassy ones have 0.15 to 0.4 of it, and some lie between.", "The hybrid's gaps of these glasses can miss those of real films by about 2 eV either way. Silica's is 9.9 eV against a measured 8.9 (Afanas'ev and Stesmans, 2000)."], "quench_ps": 14.1, "partly_crystallised": false, "density_g_cm3": 5.328, "optical_permittivity_zz": 4.321, "gap_ev": {"r2scan": 3.686, "hse06": 4.935, "dielectric_dependent_pbe0": 5.52, "dielectric_dependent_pbe0_with_vibrations": 5.211}, "cations": {"Hf": {"anions_around": 6.286, "median_bond_angstrom": 2.106}, "Ti": {"anions_around": 5.238, "median_bond_angstrom": 1.9}}, "largest_force_left_ev_angstrom": 0.035, "structure_from_learned_potential": {"lattice_angstrom": [[11.316, 0.0, 0.0], [0.0, 11.316, 0.0], [0.0, 0.0, 11.316]], "sites_fractional": [["Ti", 0.4198, 0.018, 0.8573], ["O", 0.9819, 0.7351, 0.2996], ["Ti", 0.8071, 0.6573, 0.7251], ["Ti", 0.7525, 0.0953, 0.9891], ["Hf", 0.5467, 0.4471, 0.7322], ["O", 0.9225, 0.6577, 0.8655], ["O", 0.4937, 0.8515, 0.8406], ["Ti", 0.9868, 0.5059, 0.8263], ["Ti", 0.9254, 0.7278, 0.4477], ["O", 0.0557, 0.3466, 0.7607], ["Ti", 0.956, 0.68, 0.1559], ["O", 0.4647, 0.502, 0.572], ["O", 0.567, 0.4496, 0.9099], ["O", 0.9692, 0.5621, 0.4581], ["O", 0.7288, 0.2133, 0.3491], ["O", 0.7296, 0.3511, 0.1344], ["O", 0.1164, 0.7137, 0.5203], ["Hf", 0.3598, 0.7397, 0.8523], ["O", 0.2994, 0.9041, 0.9354], ["O", 0.8941, 0.5225, 0.6972], ["O", 0.93, 0.0553, 0.2425], ["Ti", 0.6549, 0.1455, 0.746], ["O", 0.1046, 0.1469, 0.3933], ["Hf", 0.0461, 0.2169, 0.5556], ["Hf", 0.345, 0.1455, 0.153], ["O", 0.3451, 0.4214, 0.0562], ["Ti", 0.7548, 0.1146, 0.4678], ["O", 0.7462, 0.7946, 0.8326], ["O", 0.1484, 0.5195, 0.8767], ["O", 0.1184, 0.9489, 0.6354], ["O", 0.7608, 0.9846, 0.6931], ["O", 0.098, 0.4073, 0.1285], ["O", 0.9143, 0.0851, 0.4974], ["O", 0.1112, 0.9345, 0.2165], ["Hf", 0.9318, 0.9491, 0.6319], ["O", 0.6816, 0.1749, 0.5934], ["O", 0.4148, 0.0914, 0.3063], ["Ti", 0.0305, 0.0003, 0.3453], ["Hf", 0.2028, 0.5266, 0.0394], ["O", 0.3002, 0.3096, 0.267], ["O", 0.5553, 0.2614, 0.7923], ["O", 0.8646, 0.7757, 0.0697], ["Hf", 0.2243, 0.8283, 0.0976], ["Hf", 0.1222, 0.2918, 0.2759], ["O", 0.2098, 0.2586, 0.6206], ["Ti", 0.3664, 0.9378, 0.3186], ["O", 0.1985, 0.5075, 0.6293], ["O", 0.9411, 0.3283, 0.2795], ["Hf", 0.9017, 0.3757, 0.1086], ["O", 0.8669, 0.9828, 0.9911], ["O", 0.9195, 0.4014, 0.9277], ["O", 0.5302, 0.0303, 0.7185], ["O", 0.5425, 0.3653, 0.3342], ["Ti", 0.2179, 0.3782, 0.7196], ["Ti", 0.8989, 0.4155, 0.4183], ["O", 0.2988, 0.0525, 0.7714], ["O", 0.4427, 0.6169, 0.759], ["O", 0.6731, 0.1196, 0.1262], ["O", 0.2373, 0.7958, 0.7408], ["O", 0.362, 0.3789, 0.8008], ["Ti", 0.6384, 0.8201, 0.443], ["O", 0.0984, 0.3793, 0.437], ["O", 0.8847, 0.5424, 0.1533], ["O", 0.9004, 0.3151, 0.5382], ["Ti", 0.4245, 0.4031, 0.2244], ["Hf", 0.0245, 0.0426, 0.0838], ["O", 0.921, 0.199, 0.0401], ["O", 0.5621, 0.6413, 0.4444], ["O", 0.3022, 0.7787, 0.2545], ["O", 0.6399, 0.0294, 0.898], ["O", 0.4046, 0.1412, 0.9745], ["Ti", 0.1404, 0.5421, 0.4854], ["O", 0.3638, 0.7318, 0.5407], ["Hf", 0.4565, 0.3259, 0.9458], ["Hf", 0.1526, 0.9547, 0.8242], ["O", 0.4919, 0.2767, 0.1315], ["Hf", 0.3935, 0.6704, 0.3558], ["O", 0.8706, 0.7632, 0.6189], ["Ti", 0.8836, 0.8218, 0.9182], ["O", 0.7877, 0.1917, 0.8489], ["O", 0.2563, 0.5601, 0.3819], ["O", 0.6894, 0.97, 0.4377], ["Ti", 0.6333, 0.8983, 0.7474], ["O", 0.4443, 0.5598, 0.231], ["O", 0.4961, 0.8408, 0.3539], ["Ti", 0.6462, 0.2511, 0.2167], ["O", 0.9837, 0.1256, 0.7025], ["O", 0.0848, 0.8896, 0.9952], ["O", 0.975, 0.8877, 0.4598], ["O", 0.3312, 0.9685, 0.1501], ["O", 0.978, 0.8932, 0.7987], ["O", 0.7707, 0.7436, 0.4029], ["O", 0.7535, 0.4761, 0.4002], ["Hf", 0.9658, 0.2207, 0.8551], ["O", 0.6449, 0.388, 0.5933], ["O", 0.1636, 0.1593, 0.1507], ["Ti", 0.2131, 0.8281, 0.569], ["O", 0.1123, 0.6689, 0.107], ["O", 0.6585, 0.5963, 0.6964], ["O", 0.2604, 0.9241, 0.441], ["Ti", 0.6049, 0.4597, 0.4622], ["O", 0.0895, 0.1045, 0.9151], ["O", 0.598, 0.8088, 0.6081], ["Ti", 0.4946, 0.6624, 0.606], ["O", 0.3083, 0.6808, 0.0096]]}, "structure_after_r2scan": {"lattice_angstrom": [[11.212, -0.162, 0.132], [-0.162, 11.381, -0.157], [0.132, -0.157, 11.301]], "sites_fractional": [["Ti", 0.4219, 0.0152, 0.861], ["O", 0.9873, 0.7314, 0.2982], ["Ti", 0.8088, 0.6537, 0.7248], ["Ti", 0.7506, 0.0952, 0.997], ["Hf", 0.5438, 0.4449, 0.7267], ["O", 0.925, 0.6567, 0.8669], ["O", 0.4943, 0.8508, 0.8444], ["Ti", 0.9851, 0.5053, 0.8267], ["Ti", 0.9303, 0.7282, 0.4472], ["O", 0.0532, 0.345, 0.7518], ["Ti", 0.9484, 0.6794, 0.1548], ["O", 0.4617, 0.4993, 0.5699], ["O", 0.5673, 0.4521, 0.9043], ["O", 0.9717, 0.5636, 0.4594], ["O", 0.718, 0.2149, 0.3551], ["O", 0.7278, 0.3395, 0.1382], ["O", 0.1207, 0.719, 0.5139], ["Hf", 0.3569, 0.7394, 0.8519], ["O", 0.2969, 0.9024, 0.9391], ["O", 0.8941, 0.5173, 0.6986], ["O", 0.9225, 0.0588, 0.2451], ["Ti", 0.6569, 0.1425, 0.7534], ["O", 0.1047, 0.1528, 0.3929], ["Hf", 0.0444, 0.2254, 0.5578], ["Hf", 0.3454, 0.1481, 0.154], ["O", 0.3429, 0.4245, 0.0541], ["Ti", 0.7592, 0.1181, 0.4681], ["O", 0.7455, 0.7887, 0.8334], ["O", 0.1503, 0.5149, 0.8754], ["O", 0.1227, 0.9473, 0.6384], ["O", 0.7652, 0.9808, 0.6989], ["O", 0.0974, 0.4071, 0.1297], ["O", 0.9185, 0.0853, 0.4981], ["O", 0.1039, 0.9371, 0.2185], ["Hf", 0.9357, 0.9513, 0.6335], ["O", 0.6962, 0.1712, 0.6032], ["O", 0.4294, 0.0973, 0.2992], ["Ti", 0.0225, 0.0076, 0.3471], ["Hf", 0.2015, 0.528, 0.0382], ["O", 0.2999, 0.3114, 0.2645], ["O", 0.556, 0.2587, 0.7932], ["O", 0.8576, 0.7739, 0.0731], ["Hf", 0.2201, 0.8303, 0.1013], ["Hf", 0.1207, 0.2941, 0.2748], ["O", 0.2147, 0.2673, 0.6127], ["Ti", 0.3784, 0.9431, 0.3161], ["O", 0.1963, 0.5142, 0.6285], ["O", 0.9379, 0.3276, 0.2809], ["Hf", 0.9007, 0.3742, 0.1121], ["O", 0.8603, 0.9802, 0.996], ["O", 0.9225, 0.399, 0.9304], ["O", 0.5343, 0.0235, 0.7204], ["O", 0.5371, 0.3688, 0.3297], ["Ti", 0.2192, 0.3851, 0.715], ["Ti", 0.8976, 0.4161, 0.4212], ["O", 0.3038, 0.0462, 0.773], ["O", 0.4415, 0.6187, 0.7566], ["O", 0.6623, 0.1115, 0.1326], ["O", 0.2373, 0.7945, 0.7403], ["O", 0.3629, 0.3798, 0.7969], ["Ti", 0.642, 0.8193, 0.4417], ["O", 0.0972, 0.3831, 0.4375], ["O", 0.8779, 0.5396, 0.1569], ["O", 0.8948, 0.3133, 0.5364], ["Ti", 0.424, 0.4102, 0.2178], ["Hf", 0.0207, 0.0426, 0.0853], ["O", 0.9207, 0.1972, 0.0431], ["O", 0.5601, 0.6412, 0.4405], ["O", 0.3034, 0.7822, 0.2522], ["O", 0.6359, 0.0322, 0.9027], ["O", 0.4011, 0.1412, 0.9758], ["Ti", 0.1423, 0.5463, 0.4841], ["O", 0.3647, 0.7295, 0.5378], ["Hf", 0.4555, 0.3277, 0.9426], ["Hf", 0.1527, 0.9507, 0.8273], ["O", 0.4916, 0.2832, 0.1251], ["Hf", 0.3959, 0.6761, 0.3488], ["O", 0.8748, 0.758, 0.6199], ["Ti", 0.8812, 0.8203, 0.9216], ["O", 0.7903, 0.1889, 0.8552], ["O", 0.2587, 0.5602, 0.3748], ["O", 0.6946, 0.9706, 0.4437], ["Ti", 0.6353, 0.8935, 0.7484], ["O", 0.4502, 0.5656, 0.2233], ["O", 0.5044, 0.8418, 0.3473], ["Ti", 0.6366, 0.2453, 0.2226], ["O", 0.9856, 0.126, 0.7018], ["O", 0.0791, 0.8883, 0.9972], ["O", 0.9767, 0.8893, 0.46], ["O", 0.3277, 0.9725, 0.1535], ["O", 0.9753, 0.8937, 0.8003], ["O", 0.7745, 0.7447, 0.4017], ["O", 0.7543, 0.4784, 0.404], ["Hf", 0.9692, 0.2195, 0.8568], ["O", 0.633, 0.376, 0.5841], ["O", 0.1613, 0.1592, 0.1506], ["Ti", 0.2205, 0.8314, 0.5693], ["O", 0.1053, 0.6681, 0.1018], ["O", 0.6609, 0.5913, 0.6878], ["O", 0.2799, 0.9276, 0.4454], ["Ti", 0.6005, 0.4575, 0.4597], ["O", 0.0884, 0.1023, 0.9147], ["O", 0.6, 0.8057, 0.6076], ["Ti", 0.4919, 0.6598, 0.6019], ["O", 0.3071, 0.6826, 0.0103]]}, "run_times": ["r²SCAN and HSE06 on the channel's crystal in our DFT code (8 atoms): 26 s on 16 vCPUs (Intel Xeon).", "melt, quench and vibrations of the glass with PET-MAD, 6 runs (105 atoms): 894 to 1,101 s each on 4 vCPUs (Intel Xeon).", "r²SCAN relaxation of the glass in our DFT code, 6 runs (105 atoms): 194 to 494 s each on 16 vCPUs (AMD EPYC).", "levels of the glass in our DFT code, once with HSE06 and twice with dielectric-dependent PBE0, 6 runs (105 atoms): 345 to 821 s each on 16 vCPUs (AMD EPYC, Intel Xeon).", "melt and quench of the insulator on the channel with PET-MAD, 10 runs (218 atoms): 534 to 1,273 s each on 16 vCPUs (AMD EPYC, Intel Xeon).", "r²SCAN relaxation of the stack in our DFT code, 10 runs (218 atoms): 146 to 523 s each on 16 vCPUs (AMD EPYC, Intel Xeon)."]}